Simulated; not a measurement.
{"formula": "ZnTe", "space_group": "F-43m", "property": "sound speeds, the Debye temperature, and rough estimates of the thermal conductivity", "method": {"name": "Christoffel's equation for sound, starting from the crystal as relaxed in vdW-DF2", "program": "VASP 6.6.1", "run_in": "vdW-DF2", "by_quantity": ["Debye temperature, longitudinal speed of sound, transverse speed of sound: vdW-DF2, from the elastic constants"], "in_general": "The elastic constants, from strained cells in the ground state's own method, give the speeds and the Debye temperature. Cahill's model gives the conductivity of a glass, and Slack's formula a rough one for the crystal, with no scattering calculated and the anharmonicity guessed from Poisson's ratio. In our test on 51 measured crystals, with r²SCAN's elastic constants, Slack's was typically off by a factor of 2.6, either way. The ground state's own program gives the stresses. Our own scripts fit the elastic constants to them, and apply the published formulas."}, "structure": {"cell": {"a": 6.364}, "sites": [["Zn", "4a", 0, 0, 0], ["Te", "4c", 0.25, 0.25, 0.25]], "relaxed_in": "vdW-DF2", "starting_structure": "a measured one from the Crystallography Open Database"}, "values": {"longitudinal_sound_speed_of_a_polycrystal_in_km/s": 3.47, "shear_sound_speed_of_a_polycrystal_in_km/s": 1.94, "Debye_mean_of_the_sound_speeds_in_km/s": 2.14, "highest_sound_speed_in_any_direction_in_km/s": 3.7, "lowest_sound_speed_in_any_direction_in_km/s": 1.58, "acoustic_impedance_of_a_polycrystal_in_MRayl": 17.2, "Debye_temperature_from_the_elastic_constants_in_K": 201, "least_lattice_thermal_conductivity_at_300_K_by_Cahill's_model_in_W/(m_K)": 0.39, "lattice_thermal_conductivity_at_300_K_by_Slack's_formula_in_W/(m_K)": 6.4}, "notes_on_the_results": {"notes": ["Sound, from the elastic constants by VASP's vdW-DF2: in a polycrystal 3.47 km/s lengthwise and 1.94 in shear, from a bulk modulus of 34.8 GPa, a shear modulus of 18.8 GPa and a density of 4.97 g/cm³. Its acoustic impedance is 17.2 MRayl.", "The three waves' speeds in km/s are 3.21, 2.24 and 2.24 along a. Over all directions they range from 1.58 to 3.70.", "Debye temperature: 201 K, from a mean speed of 2.14 km/s, which is over the single crystal's directions and weights the slowest waves most.", "Cahill's model gives 0.39 W/(m K) at 300 K for the conductivity that its lattice would have as a glass, which is roughly the least that it could have.", "Slack's formula gives 6.4 W/(m K) at 300 K, for 2 atoms in the primitive cell and a Grüneisen parameter of 1.61, which is only guessed from Poisson's ratio, 0.27. No scattering of phonons was calculated."]}, "run_times": {"this_calculation": ["The learned potential PET-OMat, finite-difference Hessian to precondition DFT's relaxation, 2 runs (2 atoms): 8 to 9 s each on 4 vCPUs (AMD EPYC).", "VASP, vdW-DF2 relaxation in a fixed cell for the elastic constants, 2 runs (2 atoms, 18×18×18 k-mesh, 3 steps): 2.9 to 3.4 min each on 16 vCPUs.", "Together these used 1.7 vCPU-hours."]}}